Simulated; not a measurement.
{"formula": "Ba3Pd4As4", "space_group": "C2/m", "property": "relaxed structure and formation energy", "method": {"name": "r²SCAN", "program": "dft", "known_error": "On compounds other than oxides and halides in our tests, it missed measured formation enthalpies by 0.06 eV per atom and volumes by 1.6% on average. Its competing phases and elements may have used any of our builds. Put on one zero, their energies agreed within 0.13 meV per atom in nine of ten, but about one magnetic run in fifty ended in another state."}, "notes": ["A learned potential took the relaxation's first steps, and DFT finished it. No distortion of lower symmetry was looked for, except any that an order of spins or orbitals brings, so the crystal may be unstable against one.", "The hull is built from a list of measured and predicted phases of these elements, in the same method. Most of those were relaxed by a learned potential and then loosely by DFT, which in a few left the potential's cell as it was.", "In our tests the cohesive energies of 22 transition metals missed by 0.4 eV per atom on average, and a compound carries its elements' errors in proportion.", "The states at the Fermi level are averaged over about 0.1 eV.", "A label such as Ba1 counts that element's sites, in the structure's order.", "The formation energy is relative to bcc Ba, fcc Pd (ferromagnetic in r²SCAN, unlike the real metal; the moments lower that metal by about 10 meV per Pd atom) and black As (not its usual form)."], "values": {"formation_energy_eV_per_atom": -0.962, "energy_above_hull_meV_per_atom": 14, "cohesive_energy_eV_per_atom": 4.05, "band_gap_eV": 0.0, "states_at_fermi_level_per_eV_per_atom": 0.48, "unenhanced_sommerfeld_coefficient_mJ_per_K2_per_mol_of_atoms": 1.13, "density_g_per_cm3": 7.26, "volume_Å3_per_atom": 23.66, "magnetic_order": "none", "dimensions_of_bonding": 3, "is_polar": false, "nearest_neighbours_Å": {"Pd–As": 2.53, "Ba–Pd": 3.36}, "neighbours": {"Ba1": "4 Pd (2 at 3.41 and 2 at 3.43 Å) and 8 As at 3.47 Å", "Ba2": "8 Pd at 3.36 to 3.57 Å and 6 As (2 at 3.37, 2 at 3.43 and 2 at 3.52 Å) [1 more As at 3.79 Å]", "Pd1": "3 As (1 at 2.53 and 2 at 2.54 Å) and 6 Ba (1 at 3.41, 3 at 3.43 and 2 at 3.46 Å) [PdAs₃ trigonal plane]", "Pd2": "4 As (1 at 2.56, 2 at 2.57 and 1 at 2.68 Å), 2 Pd at 3.02 Å and 4 Ba (1 at 3.36, 2 at 3.37 and 1 at 3.57 Å) [PdAs₄ tetrahedron, angles 98 to 125°; 2 more Pd at 3.43 Å]", "As1": "5 Pd at 2.53 to 2.68 Å and 4 Ba (2 at 3.43 and 2 at 3.52 Å)", "As2": "2 Pd at 2.54 Å, 1 As at 2.59 Å and 6 Ba (2 at 3.37 and 4 at 3.47 Å)"}, "lowest_mixture_of_other_formulas": [{"formula": "Ba4Pd5As5", "space_group": "Cmcm", "share_of_atoms": 0.849, "formation_energy_eV_per_atom": -0.997, "structure_is_by_analogy": true}, {"formula": "BaPd2As2", "space_group": "I4/mmm", "share_of_atoms": 0.151, "formation_energy_eV_per_atom": -0.852, "structure_is_from": "the Materials Project"}], "energy_above_that_mixture_meV_per_atom": 14}, "structure": {"cell": {"a": 25.554, "b": 4.463, "c": 4.639, "beta": 100.32}, "sites": [["Ba", "2a", 0, 0, 0], ["Ba", "4i", 0.3514, 0, 0.8533], ["Pd", "4i", 0.1, 0, 0.5946], ["Pd", "4i", 0.249, 0, 0.218], ["As", "4i", 0.2007, 0, 0.6842], ["As", "4i", 0.4485, 0, 0.4483]], "relaxed_in": "r²SCAN", "before_relaxation": {"source": "a calculated one from the Alexandria database", "space_group": "C2/m", "cell": {"a": 25.773, "b": 4.499, "c": 4.678, "beta": 100.37}, "sites": [["Ba", "2a", 0, 0, 0], ["Ba", "4i", 0.3513, 0, 0.8525], ["Pd", "4i", 0.0997, 0, 0.596], ["Pd", "4i", 0.2492, 0, 0.2212], ["As", "4i", 0.2007, 0, 0.685], ["As", "4i", 0.4483, 0, 0.4469]]}}, "notes_on_the_results": {"notes": ["Through its 8 As, Ba1 shares faces with 4 Ba, edges with 8 Ba and 4 Pd, and corners with 8 Ba and 8 Pd. Through its 6 As, Ba2 shares faces with 2 Ba, edges with 4 Ba and 8 Pd, and corners with 8 Ba (Ba–As–Ba 136 to 137°) and 8 Pd. Through its 3 As, Pd1 shares edges with 6 Ba, and corners with 4 Ba and 6 Pd (Pd–As–Pd 117 to 123°). Through its 4 As, Pd2 shares edges with 4 Ba and 4 Pd, and corners with 8 Ba and 8 Pd (Pd–As–Pd 117 to 125°).", "Another structure of this formula, one built by analogy with a form of Sr₃Pd₄As₄, in space group Pmmm, lies 14 meV per atom below the crystal. That structure has a formation energy of −0.976 eV per atom and 23.6 Å³ per atom, and is listed with 11 atoms in its primitive cell. On its own mesh of k-points, that structure's gap is zero in r²SCAN.", "The relaxed crystal is itself among the listed phases, one from Alexandria.", "No lower state came from starting with parallel or opposed spins."]}, "run_times": {"relaxation_and_ground_state": ["The learned potential PET-MAD, first guess at the structure, which DFT may not use (11 atoms): 13 s on 4 vCPUs (Intel Xeon).", "r²SCAN single point, 7 runs: from 10 s (11 atoms, 150 k-points, light settings) to 44 s (22 atoms, 75 k-points, spin-polarised, light settings) on 4 vCPUs, summing to 2.5 min.", "r²SCAN single point, 5 runs (spin-polarised, light settings): from 9 s (11 atoms, 128 k-points) to 38 s (22 atoms, 64 k-points) on 16 vCPUs (Intel Xeon), summing to 1.9 min.", "r²SCAN relaxation, 2 runs (11 atoms): 1.8 min (392 k-points, 3 steps) and 1.9 min (144 k-points, 7 steps) on 4 vCPUs (Intel Xeon).", "r²SCAN single point with band energies (11 atoms, 200 k-points, bands at 222 k-points): 18 s on 16 vCPUs (AMD EPYC).", "Together these used 60 vCPU-minutes."]}}